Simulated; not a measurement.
{"film": "amorphous In–Ga–Zn oxide (In:Ga:Zn = 4:2:3)", "defect": "an oxygen vacancy", "method": "Plane-wave PAW DFT in VASP 6.6.1, with the potentials In_d, Ga_d_GW, Zn, O and H, at 450 eV, in a periodic amorphous cell of about 72 metal atoms, made self-consistent at the one k-point (¼, ¼, ¼). Each run begins with a rough one in PBEsol, which in a charged cell gives a BRMIX warning, as it starts from neutral atoms. Every run is a single point at a structure that r²SCAN relaxed in our DFT code, in a cell that a learned potential had quenched. A defect's structure is a minimum from a search about one site. It needn't be the lowest there, nor its charge the stable one. The cell has one defect for about 100 O, and a uniform background cancels any charge. Its O are matched to the perfect film's by the least movement, which also names any vacant site, and a distance from the defect is from the nearest of that site and its H. r²SCAN and LAK are meta-GGAs, and HSE06 is a screened hybrid. A quadrupole coupling, as NMR sees it, is C_Q = eQV_zz/h, where V_zz is the largest principal value in size of the electric field gradient at the nucleus, with the atoms at rest and no spin. η is that tensor's asymmetry, from 0 to 1, and near 1 the sign of C_Q means little. Q is 2.85783 for ²H, −25.58 for ¹⁷O, 772 for ¹¹⁵In, 107 for ⁷¹Ga and 122 for ⁶⁷Zn, in mb (Pyykkö, Mol. Phys. 116, 1328, 2018), the last good to 8%. The cores are frozen, so their polarisation is left out. The atoms described are any H, any hydroxyl's O, the nearest metal to any H on metal and, where electrons are trapped, the nearby metal or pair of metals whose spheres gain most s electrons in r²SCAN. Beside an H, those must also match the metals that hold the electrons in our DFT code. If that leaves no O or no metal, the most changed one is added, which is that within 4 Å whose 1s level the defect moves most, up or down. In, Ga and Zn count as bonded to O within 2.65, 2.35 and 2.5 Å, and to H within 2.45, 2.2 and 2.25, and H to O within 1.3.", "film's_making": "The film is modelled by 6 cubic, periodic and stoichiometric cells of 168 atoms, with no surface and no hydrogen of their own. A learned potential cooled each from a melt, at 10 K/ps from 1,900 to 700 K, at no pressure. 2 more of this film's cells were dropped for beginning to crystallise. r²SCAN relaxed the cells to zero pressure, though a cube keeps a shear stress of about 1 GPa, and aged them: it put a vacancy (neutral, and +2) or a proton at each O, or a hydride beside each metal atom, relaxed, undid that and relaxed again, and kept any form that was over 0.04 eV lower with no O–O or metal–metal bond. A wider search can still find lower ones. A sputtered or ALD film isn't made so, and its structure may differ.", "known_errors": "Against PySCF's r²SCAN with all electrons in 11 small molecules, the gradients at In, Ga and Zn were on average 10 to 12% too small with the usual potentials, and 2 to 4% with semicore ones, which free the next s and p shells. With either they were about 4% too small at O, and 3% too large at H. In four cells of amorphous InGaZnO₄, semicore potentials raised In's by 10%, Ga's by 9% and Zn's by 4%. No value here is corrected for that. In five defects' cells with the usual potentials, a cutoff of 600 eV or four k-points moved an element's in r²SCAN by under 1% on average. No larger cell was tried, and no second code has repeated a film.", "lab_check": "Against seven measured couplings of Zn, Ga and O in crystalline oxides and hydroxides, r²SCAN's median miss was 20%, which misses our bar of 15%, LAK's 20% and HSE06's 18%. r²SCAN's were 20 to 26% too small at three Ga, 43% at the one Zn, and up to 17% too large at three O. With semicore potentials, which we tried afterwards, its median miss was 18%. We found none at In or H, or in a film.", "series": "Quadrupole couplings: oxygen vacancies in amorphous In–Ga–Zn oxide (In:Ga:Zn = 4:2:3)", "cell": {"name": "cell 6, site 86", "atoms_with_no_defect": "In32 Ga16 Zn24 O96", "side_Å": 13.03, "film's_density_g/cm³": 6.04}, "charge": "0", "metals_about_the_vacant_site_in_the_perfect_film": "InGaZn", "atoms_within_4_Å_of_the_defect_or_described_below,_by_their_numbers_in_this_cell,_xyz_in_Å": "the vacant site: 0.00 0.00 0.00; Ga 47: -1.04 -1.21 -0.56; Zn 53: -0.72 1.29 -1.23; In 9: 0.75 0.30 2.31; O 85: -1.34 -0.13 2.52; O 157: -2.14 2.05 0.19; Zn 62: 1.79 2.35 0.33; O 76: -2.81 -1.06 0.45; O 126: -0.97 -2.88 0.42; O 146: 1.72 -1.67 2.03; O 137: 0.45 2.98 -0.98; O 159: 0.37 1.06 -2.97; O 100: 2.69 0.81 1.52; O 123: 0.62 2.49 1.90; O 120: 2.98 -1.35 -0.66; O 144: -1.88 -1.86 -2.13; Zn 58: -1.89 -2.07 2.07; O 141: -2.36 1.19 -2.28; In 25: -3.16 0.75 1.41; Ga 37: 3.23 -1.01 1.14; Zn 61: -1.07 3.27 1.18; O 81: 3.01 1.93 -1.09; Zn 64: 3.42 0.12 -1.76; In 18: 0.74 -3.56 1.43", "about_this_form": ["In r²SCAN this form's highest filled level lies 0.3 to 0.7 eV under the conduction edge. "], "nuclei": [{"nucleus": "¹⁷O of atom 126", "is": "the most changed O within 4 Å", "neighbours_(and_how_many_O_each_metal_has)": "Ga at 1.93 Å (3 O), Zn at 2.06 Å (5 O), In at 2.11 Å (6 O), In at 2.30 Å (6 O)", "from_the_defect_Å": 3.07, "in_the_perfect_film": "Ga at 1.87 Å (4 O), Zn at 2.07 Å (5 O), In at 2.12 Å (6 O), In at 2.30 Å (6 O)", "moved_from_there_Å": 0.1, "in_the_perfect_film_in_r²SCAN": {"C_Q_MHz": -2.0, "η": 0.62}, "C_Q_MHz": {"r²SCAN": -2.14, "LAK": -2.07, "HSE06": -2.05}, "η": {"r²SCAN": 0.68, "LAK": 0.61, "HSE06": 0.82}}, {"nucleus": "⁷¹Ga of atom 47", "is": "a metal with a share of the trapped electrons", "neighbours": "O at 1.90, 1.93 and 2.04 Å; nearest metal Zn at 2.60 Å", "from_the_defect_Å": 1.69, "in_the_perfect_film": "O at 1.83, 1.83, 1.87 and 1.92 Å; nearest metal Zn at 2.92 Å", "moved_from_there_Å": 0.15, "s_electrons_gained_in_r²SCAN": 0.16, "in_the_perfect_film_in_r²SCAN": {"C_Q_MHz": 20.2, "η": 0.6}, "C_Q_MHz": {"r²SCAN": -25.3, "LAK": -26.9, "HSE06": -27.1}, "η": {"r²SCAN": 0.98, "LAK": 0.93, "HSE06": 0.94}}], "other_atoms_within_4_Å": {"columns": "the atom (and its neighbours), its distance from the defect in Å, C_Q in MHz in the perfect film in r²SCAN, the same here in r²SCAN, LAK and HSE06, and η here in r²SCAN", "rows": ["Zn 53 (4 O, was 5 O) 1.92 -16.7 15.4 14.6 14.1 0.51", "In 9 (5 O, was 6 O) 2.45 114 -159 -157 -168 0.82", "O 85 (In3Zn) 2.86 -1.25 -2.15 -2.02 -2.22 0.58", "O 157 (InGaZn2) 2.97 3.83 2.84 2.69 3.08 0.21", "Zn 62 (4 O) 2.98 51.8 51.8 52.7 51.9 0.33", "O 76 (In2GaZn) 3.04 4.30 2.77 2.62 2.92 0.72", "O 146 (In2Ga) 3.14 3.40 4.30 3.94 4.57 0.09", "O 137 (InZn3) 3.17 -1.16 -1.63 -1.52 -1.61 0.38", "O 159 (InGaZn) 3.18 4.42 4.86 4.52 5.05 0.56", "O 100 (In2GaZn) 3.19 3.33 3.10 2.86 3.31 0.83", "O 123 (In2Zn2) 3.19 -2.49 -2.52 -2.36 -2.74 0.15", "O 120 (Ga2Zn) 3.34 4.81 4.58 4.25 4.78 0.35", "O 144 (In2GaZn, was InGaZn) 3.39 4.55 -2.38 -2.18 -2.58 0.72", "Zn 58 (5 O) 3.48 -13.4 -7.0 -7.2 -7.3 0.97", "O 141 (GaZn2) 3.49 3.58 3.40 3.11 3.61 0.72", "In 25 (5 O) 3.54 -142 -162 -161 -170 0.62", "Ga 37 (5 O) 3.57 16.9 18.8 18.9 19.4 0.30", "Zn 61 (4 O) 3.64 24.7 26.6 27.1 27.0 0.20", "O 81 (InZn3) 3.74 -1.84 -2.07 -2.05 -2.04 0.93", "Zn 64 (4 O) 3.85 19.6 17.3 17.7 17.9 0.49", "In 18 (6 O) 3.91 110 110 109 118 0.96"]}, "run_times": ["r²SCAN ground state, with core levels and field gradients, in VASP, 2 runs (167 to 168 atoms): 496 to 681 s each on 16 vCPUs (AMD EPYC, Intel Xeon).", "LAK ground state, with core levels and field gradients, in VASP (167 atoms): 880 s on 16 vCPUs (AMD EPYC).", "HSE06 ground state, with core levels and field gradients, in VASP (167 atoms): 3,812 s on 16 vCPUs (AMD EPYC)."]}